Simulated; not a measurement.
{"formula": "Y3Mg3PdGa2", "space_group": "P-62m", "property": "pair of antisites", "of": {"defect": "Ga and Pd on each other's sites", "charge": 0}, "method": {"name": "r²SCAN supercell, relaxed in a fixed cell", "program": "dft", "known_error": "It wasn't checked against measurement; in our tests larger cells changed it by up to 0.52 eV, and may change it by more where the two atoms aren't neighbours or leave their sites."}, "notes": ["Two nearby atoms of unlike elements, from among Ga, Mg, Pd and Y, were exchanged in a supercell of 54 atoms that repeats every 11.3 Å, and all atoms were relaxed in the fixed cell."], "values": {"energy_to_exchange_two_nearby_atoms_eV": 0.48}, "structure": {"cell": {"a": 7.324, "c": 4.312}, "sites": [["Y", "3f", 0.4152, 0, 0], ["Mg", "3g", 0.7601, 0, 0.5], ["Pd", "1a", 0, 0, 0], ["Ga", "2d", "1/3", "2/3", 0.5]], "relaxed_in": "r²SCAN", "starting_structure": "a calculated one from the Open Quantum Materials Database"}, "ground_state": {"method": "r²SCAN", "program": "dft", "energy_above_hull_meV_per_atom": 0, "magnetic_order": "none"}, "notes_on_the_results": {"notes": ["The cheapest pair that stays exchanged is Ga–Pd (4.75 Å), whose exchange takes 0.48 eV.", "The mean distance to the atoms that were nearest to each site goes from 3.00 to 2.99 Å with Pd on Ga's site (6 Y and 3 Mg, which end at 2.84 to 3.07 Å) and from 2.87 to 2.92 Å with Ga on Pd's site (3 Y and 6 Mg, which end at 2.84 to 3.09 Å).", "A learned potential (PET-OMat) gave DFT its first guesses, and found no other low minimum by pushing the atoms around this pair, leaving aside any in which it goes back. Also relaxed: Ga–Mg (2.85 Å), 0.66 eV higher; Mg–Pd (2.78 Å), 0.91 eV higher; Pd–Y (4.28 Å), 4.95 eV higher. Part of that comparison is only on the relaxation's coarser k-points. Pd–Y (3.04 Å) doesn't count, since on relaxing one of the two atoms goes back to its own site. Further pairs were relaxed only with that potential, which puts Mg–Y (3.32 Å), Mg–Y (3.41 Å) and Ga–Y (3.08 Å) higher, though it can misrank them."]}, "run_times": {"this_property": ["The learned potential PET-OMat, relaxations of a supercell with an antisite pair, 2 runs (54 atoms): 28 s (1 defect position) and 32 s (7 defect positions) on 16 vCPUs.", "r²SCAN relaxation in a fixed cell, 7 runs (54 atoms, 3×3×3 k-mesh): from 43 s (4 steps) to 4.0 min (12 steps) on 16 vCPUs, summing to 18 min.", "r²SCAN single point, 12 runs (54 atoms): from 83 s (5×5×5 k-mesh) to 7.6 min (3×3×3 k-mesh, spin-polarised) on 16 vCPUs, summing to 48 min.", "r²SCAN single point, 2 runs (9 atoms): 26 s (162 k-points) and 67 s (750 k-points) on 4 vCPUs (Intel Xeon).", "Together these used 18 vCPU-hours.", "Its runs, timed or not, include those on the perfect crystal."]}}